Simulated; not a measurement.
{"formula": "CsAlBr4", "space_group": "Pnma", "property": "surface energy and band edges", "of": {"face": "(0 0 1)", "termination": "Br, with Br at 0.15 Å and CsBr2 at 1.11 Å beneath it as cut"}, "method": {"name": "r²SCAN+rVV10 on a slab, with HSE06 for the band edges that are marked so", "program": "dft", "known_error": "In our tests on ten faces, ionisation energies were on average 0.4 eV off in HSE06 and 0.8 in r²SCAN, and up to 1.1 and 1.7 too low (MgO), and seven faces' affinities 0.3 and 0.4 eV off on average, and up to 0.9 and 1.2; the surface energy is untested."}, "notes": ["The band edges are the crystal's own, and leave out the face's states in the gap.", "The cut breaks 8.9 Cs–Br (3.66 to 3.99 Å) bonds per nm², for the two new faces together.", "The slab is bare and stoichiometric. A learned potential (PET-OMat) chose its cut and starting positions, from which r²SCAN+rVV10 relaxed it, with its middle held. A reconstruction may have been missed.", "The remaining notes are on the crystal's structure and ground state.", "The gap of a halide in r²SCAN+rVV10 is typically 25 to 35% too narrow, by our tests."], "caution": "The crystal's structure or ground state is in some doubt; see the notes after the results.", "values": {"surface_energy_J_per_m2": 0.12, "ionisation_energy_eV": 7.57, "electron_affinity_eV": 2.53, "ionisation_energy_hse06_eV": 8.06, "electron_affinity_hse06_eV": 2.44, "gap_at_face_eV": 4.82, "filled_surface_states_above_valence_top_eV": 0.22, "tensile_surface_stress_averaged_over_directions_N_per_m": 0.1, "outer_atoms_move_out_from_slab_middle_A": {"Br": 0.11}}, "structure": {"cell": {"a": 12.082, "b": 7.404, "c": 9.791}, "sites": [["Cs", "4c", 0.1811, 0.25, 0.1731], ["Al", "4c", 0.0727, 0.25, 0.6926], ["Br", "4c", 0.2277, 0.25, 0.5555], ["Br", "4c", 0.4101, 0.25, 0.9291], ["Br", "8d", 0.0818, 0.0002, 0.8335]], "relaxed_in": "r²SCAN+rVV10", "starting_structure": "a measured one from the Crystallography Open Database", "slab": {"atoms": 72, "thickness_A": 29.4, "surface_cell": {"a": 7.4, "b": 12.08, "gamma": 90.0}}}, "ground_state": {"method": "r²SCAN+rVV10", "program": "dft", "energy_above_hull_meV_per_atom": 5, "magnetic_order": "none"}, "notes_on_the_results": {"notes": ["The remaining notes are on the crystal's structure and ground state.", "The crystal lies 5 meV per atom above another structure of this formula, one built by analogy with a form of CsTlBr₄, in space group P2_12_12_1."]}, "run_times": {"this_property": ["The learned potential PET-OMat, first guess at the structure, which DFT may not use (24 atoms): 17 s on 4 vCPUs (AMD EPYC).", "The learned potential PET-OMat, screening and relaxations of candidate slabs, 4 runs (at most 128 atoms): from 70 s (1 face) to 8.1 min (13 faces) on 16 vCPUs, summing to 14 min.", "r²SCAN+rVV10 relaxation in a fixed cell, 7 runs (6 k-points, cell with vacuum): from 20 s (24 atoms, 7 steps) to 90 s (72 atoms, 6 steps) on 16 vCPUs, summing to 4.9 min.", "r²SCAN+rVV10 single point, 8 runs (cell with vacuum): from 9 s (48 atoms, 2 k-points) to 43 s (72 atoms, 6 k-points) on 16 vCPUs, summing to 3.0 min.", "r²SCAN+rVV10 single point, 4 runs (24 atoms): from 32 s (4 k-points, cell with vacuum) to 40 s (24 k-points) on 4 vCPUs, summing to 2.4 min.", "r²SCAN+rVV10 single point with band energies, 3 runs (bands at 14 k-points, cell with vacuum): from 42 s (48 atoms, 9 k-points) to 1.9 min (72 atoms, 6 k-points) on 16 vCPUs (AMD EPYC), summing to 3.7 min.", "r²SCAN+rVV10 single point with band energies, 2 runs (24 atoms, bands at 1 k-point): 16 s (8 k-points) and 19 s (12 k-points) on 4 vCPUs (Intel Xeon).", "HSE06 single point with band energies (24 atoms, 8 k-points, bands at 1 k-point): 14 s on 32 vCPUs (AMD EPYC).", "HSE06 single point, 2 runs (cell with vacuum): 25 s (24 atoms, 4 k-points) and 31 s (48 atoms, 2 k-points) on 16 vCPUs (AMD EPYC).", "Together these used 7.5 vCPU-hours.", "These runs were for 4 cuts of its faces together."]}}